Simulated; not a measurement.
{"formula": "Hf3Ni2RhGa3", "space_group": "P-62m", "property": "optical response and colour of a metal", "method": {"name": "r²SCAN", "program": "dft", "known_error": "In our tests on 21 metals, its reflectance near 633 nm missed the measured one by 4 percentage points in the median, but by 19 to 28 in copper, TiN and AuAl₂, and in an earlier test by 38 in VN."}, "notes": ["The spectrum is that of independent particles, without local fields or spin–orbit coupling. The free electrons' damping isn't calculated, but taken as 0.1 eV. The transitions between bands are smeared by 0.1 eV, and their lifetimes, which would smooth peaks and dips, are left out.", "A reflectance is a flat surface's at normal incidence, and the colour is that of its mirror reflection in daylight. They and ε are means over polarisations. The film is free-standing and has that mean ε, and the sunlight is AM1.5G. The sphere is far smaller than the wavelength, and a value for a range is a mean over photon energy.", "The lowest plasmon is taken as the first energy at which ε₁ rises through zero with an ε₂ under 2, or under 5 if that zero is sharp. The strongest peak of energy loss can lie far higher. Over 8 eV ε₁ often grazes zero, so the plasmon can be many eV wide, and another zero could have counted. Its energy hasn't been tested against measurement."], "caution": "Some of these results are doubtful; see the notes after them.", "values": {"unscreened_plasma_energy_of_free_electrons_eV": 2.92, "least_unscreened_plasma_energy_over_polarisations_eV": 1.23, "polarisation_of_plasmon_and_onset": "along c", "lowest_plasmon_eV": 17.56, "interband_onset_eV": null, "reflectance_percent": {"450 nm": 55, "550 nm": 51, "633 nm": 47, "650 nm": 47}, "permittivity_at_633_nm": {"ε1": 15, "ε2": 19}, "interband_ε2": {"0.5 eV": 26, "0.75 eV": 30, "1 eV": 23, "1.25 eV": 11, "1.5 eV": 18, "2 eV": 19, "3 eV": 18, "5 eV": 11}, "colour_CIELAB": {"L*": 77, "a*": -2, "b*": -3, "C*": 4}, "sunlight_absorbed_by_an_opaque_piece_percent": 49, "daylight_through_a_10_nm_film_percent": 18, "width_of_hyperbolic_range_eV": 0.23, "absorption_of_a_small_sphere_in_water_um2_per_um3": {"400 to 700 nm": 9.7, "700 to 1350 nm": 4.7}, "mean_interband_ε2_from_800_to_2500_nm": 23}, "structure": {"cell": {"a": 6.972, "c": 3.352}, "sites": [["Hf", "3f", 0.399, 0, 0], ["Ni", "2d", "1/3", "2/3", 0.5], ["Rh", "1a", 0, 0, 0], ["Ga", "3g", 0.7236, 0, 0.5]], "relaxed_in": "r²SCAN", "starting_structure": "a calculated one from the Open Quantum Materials Database"}, "ground_state": {"method": "r²SCAN", "program": "dft", "energy_above_hull_meV_per_atom": 22, "magnetic_order": "none"}, "notes_on_the_results": {"notes": ["The free electrons' plasma energy is 2.92 eV (1.2 across c and 4.8 along c). The plasmon is given for light polarised along c, where the crystal conducts best. That polarisation's ε₁ first rises through zero at 1.09 eV, but with an ε₂ of 11 that is too damped to count as a plasmon. The lowest zero that is sharp, or has little loss, is the plasmon at 17.56 eV.", "Up to 8 eV, the mean ε₂ of the transitions between bands has local peaks of 42 at 0.6 eV and 27 at 2.5 eV. For light polarised along c, the ε₂ of the transitions between bands is already over 1 at 0.3 eV, the lowest energy that is looked at, so no onset is given. A clear window, in which it stays under 1 just above the plasmon, is looked for only where the plasmon lies under 5 eV.", "At 633 nm, by axis, ε is 17 + 23i across c and 8.9 + 12i along c. Depending on the polarisation, it reflects 51% across c and 39% along c, a contrast of 12 points.", "Between 0.5 and 5 eV, a small sphere of it in water absorbs with its most prominent peak at 1.12 eV, where its cross-section for each volume is 6.2 μm² per μm³ and ε is 1.0 + 11i for the polarisation that absorbs most. By 5 eV that cross-section has risen further, to 47. The sphere's plasmon needs ε₁ near −3.5 and a small ε₂.", "From 0.3 eV, the lowest energy that is looked at, to 0.53 eV the crystal is hyperbolic: ε₁ is negative for one polarisation and positive for another, and in both larger in size than ε₂. The loss matters least at 0.40 eV, where ε is 38 + 20i across c and −98 + 51i along c. Its upper end is set by the negative ε₁, and just beyond it ε is −44 + 44i along c.", "Its free electrons move almost only along one direction. Such a metal often opens a gap by a Peierls distortion, which needs a larger cell or less symmetry than the relaxation allows."]}, "run_times": {"this_property": ["r²SCAN single point with independent-particle optics (9 atoms, 637 k-points, 160 bands, k·p interpolation between the k-points): 2.5 min on 4 vCPUs (AMD EPYC)."]}}